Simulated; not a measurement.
{"formula": "Ti2Cr4Si5", "space_group": "Ibam", "property": "altermagnetism and spin splitting", "method": {"name": "r²SCAN", "program": "dft", "known_error": "Its classing of a given order agreed with a second analysis for all 137 antiferromagnets in our tests, so it is as sure as the calculated order and structure."}, "notes": ["The remaining notes are on the crystal's structure and ground state.", "r²SCAN can give a metal moments that are too large, or that the real one lacks, and can choose the wrong order."], "caution": "The crystal's structure or ground state is in some doubt; see the notes after the results.", "values": {"is_altermagnet": false, "largest_spin_moment_within_a_sphere_μB": 1.24, "best_other_order_less_best_altermagnet_meV_per_magnetic_atom": -35}, "structure": {"cell": {"a": 7.432, "b": 15.727, "c": 4.781}, "sites": [["Ti", "8j", 0.1163, 0.1425, 0], ["Cr", "8g", 0, 0.3086, 0.25], ["Cr", "8j", 0.2466, 0.437, 0], ["Si", "4a", 0, 0, 0.25], ["Si", "8j", 0.0815, 0.5642, 0], ["Si", "8j", 0.2061, 0.787, 0]], "relaxed_in": "r²SCAN", "starting_structure": "a calculated one from the Materials Project"}, "ground_state": {"method": "r²SCAN", "program": "dft", "energy_above_hull_meV_per_atom": 0, "magnetic_order": "antiferromagnetic"}, "notes_on_the_results": {"notes": ["In the calculated order, spins are opposed in all of the Cr1–Cr1 pairs at 2.39 Å and in half of the Cr1–Cr2 pairs at 2.98 Å. An element's sites are numbered as they come in the structure. The real crystal's pattern can be another.", "It isn't an altermagnet, since a translation takes one spin's atoms to the other's, which makes the two spins' bands the same at every k-point. Of the orders that were searched, the best altermagnet lies 35 meV per Cr higher. That compares the best order of each sort on the structure and k-points of the search's rougher runs, and so leaves out what each gains by relaxing.", "The remaining notes are on the crystal's structure and ground state.", "In its magnetic order, a distortion shifts atoms by up to 0.01 Å, which is averaged out in the structure that is given."]}}